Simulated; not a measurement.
{"formula": "Cu2ZnSiS4", "space_group": "Pmn2_1", "property": "the gap and the moments in HISS, a hybrid with two range separations", "method": {"name": "a middle-range hybrid, starting from the crystal as relaxed in r²SCAN", "program": "dft", "run_in": "HISS", "in_general": "HISS has exact exchange only at middle range (Lucero et al., 2012). Spin–orbit coupling and zero-point motion are left out. Allowing for those, in our tests it usually beat HSE06 in main-group semiconductors above 1.5 eV (tetrahedral ones mostly within 0.3), copper and silver halides, and wide-gap ionic crystals, though there it stays too narrow. Narrower gaps were too wide, and transition-metal oxides' by up to 3 eV. The DFT code gives the levels and the moments, and our own scripts find the band edges among them.", "caveats": ["The authors of HISS fitted its three parameters partly to the band gaps of a small set of solids, and this crystal may have been among them."]}, "notes": ["The DFT code calculated the crystal as relaxed in r²SCAN, with no atom moved, in HISS, which has exact exchange only at middle range, on PBE: at most 36%, where two electrons are 0.8 Å apart, and none where they meet or are far apart."], "structure": {"cell": {"a": 7.311, "b": 6.41, "c": 6.116}, "sites": [["Cu", "4b", 0.248, 0.1717, 0], ["Zn", "2a", 0, 0.3483, 0.4908], ["Si", "2a", 0, 0.6702, 0.9897], ["S", "2a", 0, 0.3553, 0.8738], ["S", "2a", 0, 0.6804, 0.3405], ["S", "4b", 0.2371, 0.8341, 0.8712]], "relaxed_in": "r²SCAN", "starting_structure": "a measured one from the Crystallography Open Database"}, "values": {"band_gap_by_HISS_in_eV": 3.24, "excess_of_the_least_direct_gap_over_the_band_gap_by_HISS_in_eV": 0}, "notes_on_the_results": {"notes": ["Band gap (HISS): 3.24 eV, direct, at Γ. r²SCAN's own gap is 1.79 eV, and direct."]}, "run_times": {"this_calculation": ["HISS single point with band energies (16 atoms, 36 k-points, bands at 2 k-points): 68 s on 16 vCPUs (AMD EPYC)."]}}